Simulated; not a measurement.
{"formula": "V2F7", "space_group": "C2/c", "property": "dielectric response", "method": {"name": "r²SCAN+U (U = 1 eV on V) finite displacements for the vibrations and the Born charges, by forces and Berry phases, and HSE06 perturbation theory for the electronic permittivity, at 0 K, in its magnetic order", "program": "dft", "known_error": "In our tests of this method on magnetic insulators in which HSE06 gave a value, most of them with a U, the electronic permittivity was typically 5% from the measured one (12 crystals, whose mean errors reached 10%), and the static one typically 7% (15, many measured at room temperature, whose mean errors reached 21%)."}, "notes": ["Perturbation theory here doesn't take r²SCAN with spin, so the electronic permittivity is HSE06's, on the same structure.", "The indices and the reflectance, at normal incidence, hold well below the gap and above the vibrations, and the polarisability is by Clausius and Mossotti's relation. A single permittivity is a mean over directions, and the single index and the reflectance follow from the mean electronic permittivity. The principal indices are listed lowest first, and the birefringence is their spread.", "Tensors have x along a and y in the plane of a and b, and a Born tensor is that of the atom at its site's listed position, with a row for each direction of the field. An element's sites are numbered in the structure's order.", "The listed frequencies are harmonic, at Γ and transverse, with each degenerate set given once. Stability away from Γ wasn't calculated.", "The remaining notes are on the crystal's structure and ground state.", "In our tests on five chlorides and bromides, the gap in r²SCAN with a U was up to 1.5 eV too narrow. We have tested no fluoride, whose gap may be several eV too narrow.", "r²SCAN+U can choose the wrong magnetic order, or give one to a crystal that really has none.", "With a U, an order of the d orbitals can distort a crystal far more than it really does."], "caution": "Some of these results are doubtful; see the notes after them.", "structure": {"cell": {"a": 12.975, "b": 6.544, "c": 7.307, "beta": 123.98}, "sites": [["V", "4a", 0, 0, 0], ["V", "4c", 0.25, 0.25, 0], ["F", "4e", 0, 0.0992, 0.25], ["F", "8f", 0.1229, 0.2018, 0.0545], ["F", "8f", 0.1312, 0.1923, 0.6933], ["F", "8f", 0.2098, 0.4932, 0.4532]], "relaxed_in": "r²SCAN+U (U = 1 eV on V)", "starting_structure": "a calculated one from the Materials Project"}, "values": {"static_permittivity": 7.1, "electronic_permittivity": 2.31, "ionic_permittivity": 4.79, "refractive_index": 1.52, "principal_refractive_indices": [1.512, 1.513, 1.539], "birefringence": 0.027, "reflectance_below_the_gap": 0.043, "electronic_polarisability_Å3_per_formula_unit": 9.36, "static_permittivity_tensor": [[8.94, 0, 0.99], [0, 4.62, 0], [0.99, 0, 7.75]], "electronic_permittivity_tensor": [[2.36, 0, 0.03], [0, 2.29, 0], [0.03, 0, 2.3]], "born_charges_e": [{"site": "V1", "mean": 3.69, "tensor": [[4.01, 0.37, -0.06], [0.28, 3.01, -0.31], [-0.01, -0.45, 4.05]]}, {"site": "V2", "mean": 4.28, "tensor": [[4.41, 0.21, 0.36], [0.77, 4.26, 0.53], [0.24, 0.19, 4.17]]}, {"site": "F1", "mean": -1.22, "tensor": [[-1.24, 0, 0.87], [0, -0.55, 0], [0.89, 0, -1.87]]}, {"site": "F2", "mean": -1.23, "tensor": [[-2.27, -0.78, 0.02], [-0.89, -0.87, -0.03], [0.04, -0.02, -0.56]]}, {"site": "F3", "mean": -1.22, "tensor": [[-0.71, -0.34, -0.57], [-0.33, -0.89, -0.77], [-0.56, -0.76, -2.04]]}, {"site": "F4", "mean": -0.92, "tensor": [[-0.6, -0.13, -0.04], [-0.13, -1.6, -0.13], [-0.04, -0.14, -0.57]]}], "infrared_active_frequencies_cm-1": [85, 97, 102, 126, 128, 131, 139, 146, 186, 193, 213, 215, 236, 246, 250, 258, 309, 320, 447, 455, 460, 464, 473, 477, 483, 488, 491, 501, 760, 774], "permittivity_that_each_adds": [0.01, 0.11, 0.01, 0.13, 0.59, 1.0, 0.04, 0.07, 0.0, 0.25, 0.15, 0.03, 0.28, 0.01, 0.0, 0.29, 0.01, 0.01, 0.08, 0.02, 0.25, 0.0, 0.13, 0.67, 0.05, 0.33, 0.08, 0.05, 0.12, 0.01], "other_optical_frequencies_cm-1": [54, 92, 123, 135, 166, 181, 208, 234, 239, 284, 285, 296, 318, 322, 339, 443, 523, 580, 612, 678, 681], "highest_polar_longitudinal_frequency_cm-1": 834}, "ground_state": {"method": "r²SCAN+U", "program": "dft", "energy_above_hull_meV_per_atom": 7, "magnetic_order": "antiferromagnetic"}, "notes_on_the_results": {"notes": ["Of the 4.79 that the ions add to the mean permittivity, 1.00 comes from the vibration at 131 cm⁻¹ (kinetic energy 86% F and 14% V), 0.67 from that at 477 cm⁻¹ (81% F and 19% V) and 0.59 from that at 128 cm⁻¹ (83% F and 17% V). The lowest vibration that adds 0.1 or more is at 97 cm⁻¹ (56% F and 44% V), and adds 0.11. The polar vibrations' mean frequency, weighted by what each adds and taken over inverse squares, is 179 cm⁻¹.", "The lowest optical vibration's kinetic energy is 100% F, and the highest one's 55% F and 45% V.", "Where the gap without exact exchange is narrow or closed, as it is here, HSE06's electronic permittivity can be far off.", "The structure's symmetry forbids piezoelectricity.", "For comparison, the crystal was relaxed again and calculated wholly in PBEsol, with a U of 2.4 eV on V. Its volume there is 9.8% larger. Its gap on the k-mesh is then 1.46 eV. That gives a mean electronic permittivity of 2.52 and a static one of 7.25, with the lowest vibration at 41 cm⁻¹. That relaxation, and any run in PBEsol with phonons or Berry phases, count in this record's times, but not in its values.", "The remaining notes are on the crystal's structure and ground state.", "The crystal's relaxation began in space group Imma with 18 atoms in the primitive cell, and didn't keep that symmetry."]}, "run_times": {"this_property": ["r²SCAN+U finite-difference Γ-point phonons with their ground state (18 atoms, 120 k-points, spin-polarised): 2.1 h on 16 vCPUs (Intel Xeon).", "r²SCAN+U single point with Berry-phase polarisation, 28 runs (18 atoms, 6×6×6 k-mesh, spin-polarised): 35 s to 2.8 min each on 16 vCPUs, summing to 49 min.", "HSE06 single point (18 atoms, 36 k-points, spin-polarised): 8.7 min on 16 vCPUs (Intel Xeon).", "HSE06 DFPT permittivity and Born charges with their ground state (18 atoms, 36 k-points, further k-points of its own for the field's response, spin-polarised): 9.6 min on 32 vCPUs (Intel Xeon).", "PBEsol+U single point, 5 runs (18 atoms, spin-polarised): from 13 s (24 k-points, light settings) to 55 s (5×5×5 k-mesh) on 4 vCPUs, summing to 2.2 min.", "PBEsol+U search for the lowest filling of the orbitals, 2 runs (18 atoms, spin-polarised, light settings): 22 s (2×2×2 k-mesh) and 96 s (16 k-points) on 4 vCPUs (Intel Xeon).", "PBEsol+U relaxation, 2 runs (18 atoms, spin-polarised): 13 s (36 k-points, 2 steps) and 55 s (48 k-points, 9 steps) on 4 vCPUs (Intel Xeon 6975P-C).", "PBEsol+U single point with band energies, 2 runs (18 atoms, 5×5×5 k-mesh, spin-polarised): 55 s (bands at 82 k-points) and 3.6 min (bands at 131 k-points) on 4 vCPUs (Intel Xeon).", "PBEsol+U DFPT Γ-point phonons, permittivity and Born charges with their ground state (18 atoms, 75 k-points, further k-points of its own for the field's response, spin-polarised): 10 min on 16 vCPUs (Intel Xeon).", "Together these used 57 vCPU-hours."]}}